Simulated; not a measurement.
{"formula": "Li8GeO6", "space_group": "P6_3cm", "property": "band gap under pressure", "method": {"name": "r²SCAN, from cells of slightly less and more volume with the shape and atoms relaxed, at 0 K", "program": "dft", "known_error": "In our tests of r²SCAN on nine mostly stiff crystals without moments, the gap's dE/d ln V was on average 1.0 eV from the measured one and its dE/dP 7 meV per GPa, though a soft crystal's error per GPa can be many times that."}, "notes": ["The remaining notes are on the crystal's structure and ground state.", "The gap in r²SCAN is typically 20 to 30% too narrow, by our tests."], "caution": "The crystal's structure or ground state is in some doubt; see the notes after the results.", "values": {"gap_slope_with_pressure_meV_per_GPa": 43.0, "gap_slope_with_log_volume_eV": -3.5, "least_direct_gap_slope_with_log_volume_eV": -3.5, "hydrostatic_bulk_modulus_GPa": 81.4}, "structure": {"cell": {"a": 5.473, "c": 10.673}, "sites": [["Li", "4b", "1/3", "2/3", 0], ["Li", "6c", 0.3125, 0, 0.1399], ["Li", "6c", 0.3969, 0, 0.7793], ["Ge", "2a", 0, 0, 0.4108], ["O", "2a", 0, 0, 0.2427], ["O", "4b", "1/3", "2/3", 0.1911], ["O", "6c", 0.3065, 0, 0.9578]], "relaxed_in": "r²SCAN", "starting_structure": "a measured one from the Crystallography Open Database"}, "ground_state": {"method": "r²SCAN", "program": "dft", "energy_above_hull_meV_per_atom": 4, "band_gap_eV": 4.39, "magnetic_order": "none"}, "notes_on_the_results": {"notes": ["With 2% less and more volume (steps of 0.02 in ln V), and the shape and atoms relaxed, the pressure changes by +1.70 and −1.56 GPa, which is a bulk modulus of 81.4 GPa. Each 1% of volume changes a by 0.33% and c by 0.34%.", "The r²SCAN gap changes by +71 meV when squeezed and by −69 meV when stretched, so dE/d ln V is −3.50 eV and dE/dP is 43.0 meV per GPa.", "The gap stays direct, so the least direct gap has nearly the same slope.", "The remaining notes are on the crystal's structure and ground state.", "Learned potentials relaxed some other structures of this formula and put them higher, and DFT didn't calculate them, so one may still be lower."]}, "run_times": {"this_property": ["r²SCAN relaxation in a fixed cell, 5 runs (30 atoms, 196 k-points): from 12 s (1 step) to 29 s (5 steps) on 16 vCPUs (AMD EPYC), summing to 1.7 min.", "r²SCAN single point with band energies, 3 runs (30 atoms, bands at 34 k-points): from 9 s (75 k-points) to 11 s (48 k-points) on 16 vCPUs (AMD EPYC), summing to 30 s.", "Together these used 36 vCPU-minutes."]}}